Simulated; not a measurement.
{"series": "On amorphous HfOF₂, one Hf atom takes one Br after another", "what_changes": "their number", "about": "These values are gathered from the members' own records, and the series may have further members that aren't given here. A pair of members is compared in the methods that have both. The methods disagree on it if two put it in opposite orders, each by more than any stated margin, and it's otherwise too close to tell if one is within that margin. Signs are counted likewise. A percentage is null where the mean size is within the margin. Agreement between methods doesn't show that they're right.", "quantities": [{"quantity": "the energy to take up the last ligand from its acid, in eV", "methods_and_checks": ["A model of a step in thermal atomic layer etching. Materials and reagents are varied systematically, so this pair needn't be a known or workable etch. Each value is the energy of its equation's right side less the left, so a large positive one is a very unfavourable step. What isn't in square brackets is a gas. Each gas is the one written molecule, though some would condense or form dimers, as those of Al and Ga do strongly. Plane-wave PAW DFT, with no zero-point terms. Learned potentials proposed the structures, r²SCAN+rVV10 converged them, and any other method is a single point on those. RPBE has no dispersion term, so can put a state that dispersion binds, as it does a large adsorbed molecule, far too high. This sort missed our check against the temperatures at which chlorosilanes and TiCl₄ begin to etch fluoride powders, which tests only an order. Over 17 cases, the energy of an atom's whole removal from one flat face in r²SCAN+rVV10 put 28 of 38 like pairs (74%) in the measured order, where the mark was 75% and chance gives 50%. Those cases rest on seven slabs, and no other ligand or sort of surface was tested. With two or more ligands on the atom, one search alone can miss a far lower form. "], "members": [{"member": "1", "note": "[surface] + HBr → [Hf with 1 Br] + HF. It starts from a rebuilt surface, 0.24 eV below the prepared one in r²SCAN+rVV10, in which the Hf atom has moved 2.1 Å and has 6 F and 1 O as neighbours. Its own record lists a doubt.", "HSE06-D3(BJ)": 0.12, "rev-vdW-DF2": 0.28, "RPBE": 0.33, "ωB97M-V": 0.24}, {"member": "2", "note": "[Hf with 1 Br] + HBr → [Hf with 2 Br] + HF. It starts from a rebuilt surface, 0.24 eV below the prepared one in r²SCAN+rVV10, in which the Hf atom has moved 2.1 Å and has 6 F and 1 O as neighbours. With 2 Br, 1 of the surface's own F has gone to a new site, and that state's energy includes this, on which the methods can differ much. Its own record lists a doubt.", "r²SCAN+rVV10": 0.35, "HSE06-D3(BJ)": 0.06, "rev-vdW-DF2": 0.24, "ωB97M-V": 0.33}, {"member": "3", "note": "[Hf with 2 Br] + HBr → [Hf with 3 Br] + HF. It starts from a rebuilt surface, 0.24 eV below the prepared one in r²SCAN+rVV10, in which the Hf atom has moved 2.1 Å and has 6 F and 1 O as neighbours. With 2 Br, 1 of the surface's own F has gone to a new site, and that state's energy includes this, on which the methods can differ much. With 3 Br, 1 of the surface's own F has gone to a new site, and that state's energy includes this, on which the methods can differ much. By a learned potential, the surface with 3 Br on its Hf atom and 3 F fewer is metastable by about 0.2 eV. Its own record lists a doubt.", "r²SCAN+rVV10": 0.39, "HSE06-D3(BJ)": 0.24, "rev-vdW-DF2": 0.44, "RPBE": 0.79, "ωB97M-V": 0.36}, {"member": "4", "note": "[Hf with 3 Br] + HBr → [Hf with 4 Br] + HF. It starts from a rebuilt surface, 0.24 eV below the prepared one in r²SCAN+rVV10, in which the Hf atom has moved 2.1 Å and has 6 F and 1 O as neighbours. With 3 Br, 1 of the surface's own F has gone to a new site, and that state's energy includes this, on which the methods can differ much. By a learned potential, the surface with 4 Br on its Hf atom and 4 F fewer is metastable by about 0.4 eV. Its own record lists a doubt.", "r²SCAN+rVV10": 0.67, "HSE06-D3(BJ)": 0.53, "rev-vdW-DF2": 0.7, "RPBE": 1.12, "ωB97M-V": 0.57}]}, {"quantity": "the energy for the atom to leave with its ligands, in eV", "methods_and_checks": ["A model of a step in thermal atomic layer etching. Materials and reagents are varied systematically, so this pair needn't be a known or workable etch. Each value is the energy of its equation's right side less the left, so a large positive one is a very unfavourable step. What isn't in square brackets is a gas. Each gas is the one written molecule, though some would condense or form dimers, as those of Al and Ga do strongly. Plane-wave PAW DFT, with no zero-point terms. Learned potentials proposed the structures, r²SCAN+rVV10 converged them, and any other method is a single point on those. RPBE has no dispersion term, so can put a state that dispersion binds, as it does a large adsorbed molecule, far too high. This sort missed our check against the temperatures at which chlorosilanes and TiCl₄ begin to etch fluoride powders, which tests only an order. Over 17 cases, the energy of an atom's whole removal from one flat face in r²SCAN+rVV10 put 28 of 38 like pairs (74%) in the measured order, where the mark was 75% and chance gives 50%. Those cases rest on seven slabs, and no other ligand or sort of surface was tested. With two or more ligands on the atom, one search alone can miss a far lower form. "], "members": [{"member": "1", "note": "[Hf with 1 Br] → [vacancy] + HfF₃Br. It starts from a rebuilt surface, 0.24 eV below the prepared one in r²SCAN+rVV10, in which the Hf atom has moved 2.1 Å and has 6 F and 1 O as neighbours. Its own record lists a doubt.", "r²SCAN+rVV10": 3.11, "HSE06-D3(BJ)": 2.63, "rev-vdW-DF2": 2.19, "RPBE": 0.1, "ωB97M-V": 3.22}, {"member": "2", "note": "[Hf with 2 Br] → [vacancy] + HfF₂Br₂. It starts from a rebuilt surface, 0.24 eV below the prepared one in r²SCAN+rVV10, in which the Hf atom has moved 2.1 Å and has 6 F and 1 O as neighbours. With 2 Br, 1 of the surface's own F has gone to a new site, and that state's energy includes this, on which the methods can differ much. Its own record lists a doubt.", "r²SCAN+rVV10": 2.95, "HSE06-D3(BJ)": 2.68, "rev-vdW-DF2": 2.17, "RPBE": 0.18, "ωB97M-V": 3.08}, {"member": "3", "note": "[Hf with 3 Br] → [vacancy] + HfFBr₃. It starts from a rebuilt surface, 0.24 eV below the prepared one in r²SCAN+rVV10, in which the Hf atom has moved 2.1 Å and has 6 F and 1 O as neighbours. With 3 Br, 1 of the surface's own F has gone to a new site, and that state's energy includes this, on which the methods can differ much. By a learned potential, the surface with 3 Br on its Hf atom and 3 F fewer is metastable by about 0.2 eV. Its own record lists a doubt.", "r²SCAN+rVV10": 2.76, "HSE06-D3(BJ)": 2.54, "rev-vdW-DF2": 1.95, "RPBE": -0.37, "ωB97M-V": 2.93}, {"member": "4", "note": "[Hf with 4 Br] → [vacancy] + HfBr₄. It starts from a rebuilt surface, 0.24 eV below the prepared one in r²SCAN+rVV10, in which the Hf atom has moved 2.1 Å and has 6 F and 1 O as neighbours. By a learned potential, the surface with 4 Br on its Hf atom and 4 F fewer is metastable by about 0.4 eV. Its own record lists a doubt.", "r²SCAN+rVV10": 2.29, "HSE06-D3(BJ)": 2.11, "rev-vdW-DF2": 1.47, "RPBE": -1.23, "ωB97M-V": 2.56}], "agreement": {"margin": 0.03, "all methods but RPBE": {"on_each_member's_sign": {"agree": 4, "disagree": 0}, "on_each_pair's_order": {"agree": 5, "disagree": 1}}, "all methods": {"on_each_member's_sign": {"agree": 2, "disagree": 2}, "on_each_pair's_order": {"agree": 5, "disagree": 1}}, "HSE06-D3(BJ) against r²SCAN+rVV10": {"on_each_member's_sign": {"agree": 4, "disagree": 0}, "on_each_pair's_order": {"agree": 5, "disagree": 1}, "mean_difference": -0.287, "mean_absolute_difference_as_percent_of_the_mean_size": 10.4, "mean_absolute_difference_in_changes_between_members_as_percent_of_their_mean_size": 35.8}, "rev-vdW-DF2 against r²SCAN+rVV10": {"on_each_member's_sign": {"agree": 4, "disagree": 0}, "on_each_pair's_order": {"agree": 5, "disagree": 0, "too_close_to_tell": 1}, "mean_difference": -0.833, "mean_absolute_difference_as_percent_of_the_mean_size": 30.0, "mean_absolute_difference_in_changes_between_members_as_percent_of_their_mean_size": 16.2}, "ωB97M-V against r²SCAN+rVV10": {"on_each_member's_sign": {"agree": 4, "disagree": 0}, "on_each_pair's_order": {"agree": 6, "disagree": 0}, "mean_difference": 0.17, "mean_absolute_difference_as_percent_of_the_mean_size": 6.1, "mean_absolute_difference_in_changes_between_members_as_percent_of_their_mean_size": 19.6}, "RPBE against r²SCAN+rVV10": {"on_each_member's_sign": {"agree": 2, "disagree": 2}, "on_each_pair's_order": {"agree": 5, "disagree": 1}, "mean_difference": -3.11, "mean_absolute_difference_as_percent_of_the_mean_size": 111.9, "mean_absolute_difference_in_changes_between_members_as_percent_of_their_mean_size": 89.4}}}, {"quantity": "the energy of the whole removal from this site, in eV", "methods_and_checks": ["A model of a step in thermal atomic layer etching. Materials and reagents are varied systematically, so this pair needn't be a known or workable etch. Each value is the energy of its equation's right side less the left, so a large positive one is a very unfavourable step. What isn't in square brackets is a gas. Each gas is the one written molecule, though some would condense or form dimers, as those of Al and Ga do strongly. Plane-wave PAW DFT, with no zero-point terms. Learned potentials proposed the structures, r²SCAN+rVV10 converged them, and any other method is a single point on those. RPBE has no dispersion term, so can put a state that dispersion binds, as it does a large adsorbed molecule, far too high. This sort missed our check against the temperatures at which chlorosilanes and TiCl₄ begin to etch fluoride powders, which tests only an order. Over 17 cases, the energy of an atom's whole removal from one flat face in r²SCAN+rVV10 put 28 of 38 like pairs (74%) in the measured order, where the mark was 75% and chance gives 50%. Those cases rest on seven slabs, and no other ligand or sort of surface was tested. With two or more ligands on the atom, one search alone can miss a far lower form. "], "members": [{"member": "1", "note": "[surface] + HBr → [vacancy] + HfF₃Br + HF. It starts from a rebuilt surface, 0.24 eV below the prepared one in r²SCAN+rVV10, in which the Hf atom has moved 2.1 Å and has 6 F and 1 O as neighbours. Its own record lists a doubt.", "r²SCAN+rVV10": 3.36, "HSE06-D3(BJ)": 2.75, "rev-vdW-DF2": 2.47, "ωB97M-V": 3.46}, {"member": "2", "note": "[surface] + 2 HBr → [vacancy] + HfF₂Br₂ + 2 HF. It starts from a rebuilt surface, 0.24 eV below the prepared one in r²SCAN+rVV10, in which the Hf atom has moved 2.1 Å and has 6 F and 1 O as neighbours. Its own record lists a doubt.", "r²SCAN+rVV10": 3.55, "HSE06-D3(BJ)": 2.86, "rev-vdW-DF2": 2.69, "ωB97M-V": 3.65}, {"member": "3", "note": "[surface] + 3 HBr → [vacancy] + HfFBr₃ + 3 HF. It starts from a rebuilt surface, 0.24 eV below the prepared one in r²SCAN+rVV10, in which the Hf atom has moved 2.1 Å and has 6 F and 1 O as neighbours. Its own record lists a doubt.", "r²SCAN+rVV10": 3.75, "HSE06-D3(BJ)": 2.96, "rev-vdW-DF2": 2.91, "RPBE": 0.9, "ωB97M-V": 3.85}, {"member": "4", "note": "[surface] + 4 HBr → [vacancy] + HfBr₄ + 4 HF. It starts from a rebuilt surface, 0.24 eV below the prepared one in r²SCAN+rVV10, in which the Hf atom has moved 2.1 Å and has 6 F and 1 O as neighbours. Its own record lists a doubt.", "r²SCAN+rVV10": 3.95, "HSE06-D3(BJ)": 3.05, "rev-vdW-DF2": 3.12, "ωB97M-V": 4.05}]}, {"quantity": "the energy to take up the last ligand from another reagent, in eV", "methods_and_checks": ["A model of a step in thermal atomic layer etching. Materials and reagents are varied systematically, so this pair needn't be a known or workable etch. Each value is the energy of its equation's right side less the left, so a large positive one is a very unfavourable step. What isn't in square brackets is a gas. Each gas is the one written molecule, though some would condense or form dimers, as those of Al and Ga do strongly. Plane-wave PAW DFT, with no zero-point terms. Learned potentials proposed the structures, r²SCAN+rVV10 converged them, and any other method is a single point on those. RPBE has no dispersion term, so can put a state that dispersion binds, as it does a large adsorbed molecule, far too high. This sort missed our check against the temperatures at which chlorosilanes and TiCl₄ begin to etch fluoride powders, which tests only an order. Over 17 cases, the energy of an atom's whole removal from one flat face in r²SCAN+rVV10 put 28 of 38 like pairs (74%) in the measured order, where the mark was 75% and chance gives 50%. Those cases rest on seven slabs, and no other ligand or sort of surface was tested. With two or more ligands on the atom, one search alone can miss a far lower form. "], "members": [{"member": "1", "note": "[surface] + SiBr₄ → [Hf with 1 Br] + SiFBr₃. It starts from a rebuilt surface, 0.24 eV below the prepared one in r²SCAN+rVV10, in which the Hf atom has moved 2.1 Å and has 6 F and 1 O as neighbours. Its own record lists a doubt.", "r²SCAN+rVV10": -0.3, "HSE06-D3(BJ)": -0.28, "rev-vdW-DF2": -0.2, "RPBE": -0.12, "ωB97M-V": -0.29}, {"member": "2", "note": "[Hf with 1 Br] + SiBr₄ → [Hf with 2 Br] + SiFBr₃. It starts from a rebuilt surface, 0.24 eV below the prepared one in r²SCAN+rVV10, in which the Hf atom has moved 2.1 Å and has 6 F and 1 O as neighbours. With 2 Br, 1 of the surface's own F has gone to a new site, and that state's energy includes this, on which the methods can differ much. Its own record lists a doubt.", "r²SCAN+rVV10": -0.2, "HSE06-D3(BJ)": -0.35, "rev-vdW-DF2": -0.24, "ωB97M-V": -0.21}, {"member": "3", "note": "[Hf with 2 Br] + SiBr₄ → [Hf with 3 Br] + SiFBr₃. It starts from a rebuilt surface, 0.24 eV below the prepared one in r²SCAN+rVV10, in which the Hf atom has moved 2.1 Å and has 6 F and 1 O as neighbours. With 2 Br, 1 of the surface's own F has gone to a new site, and that state's energy includes this, on which the methods can differ much. With 3 Br, 1 of the surface's own F has gone to a new site, and that state's energy includes this, on which the methods can differ much. By a learned potential, the surface with 3 Br on its Hf atom and 3 F fewer is metastable by about 0.2 eV. Its own record lists a doubt.", "r²SCAN+rVV10": -0.16, "HSE06-D3(BJ)": -0.16, "rev-vdW-DF2": -0.04, "RPBE": 0.33, "ωB97M-V": -0.18}, {"member": "4", "note": "[Hf with 3 Br] + SiBr₄ → [Hf with 4 Br] + SiFBr₃. It starts from a rebuilt surface, 0.24 eV below the prepared one in r²SCAN+rVV10, in which the Hf atom has moved 2.1 Å and has 6 F and 1 O as neighbours. With 3 Br, 1 of the surface's own F has gone to a new site, and that state's energy includes this, on which the methods can differ much. By a learned potential, the surface with 4 Br on its Hf atom and 4 F fewer is metastable by about 0.4 eV. Its own record lists a doubt.", "r²SCAN+rVV10": 0.12, "HSE06-D3(BJ)": 0.12, "rev-vdW-DF2": 0.21, "ωB97M-V": 0.03}]}, {"quantity": "the energy of the whole removal from this site by that reagent, in eV", "methods_and_checks": ["A model of a step in thermal atomic layer etching. Materials and reagents are varied systematically, so this pair needn't be a known or workable etch. Each value is the energy of its equation's right side less the left, so a large positive one is a very unfavourable step. What isn't in square brackets is a gas. Each gas is the one written molecule, though some would condense or form dimers, as those of Al and Ga do strongly. Plane-wave PAW DFT, with no zero-point terms. Learned potentials proposed the structures, r²SCAN+rVV10 converged them, and any other method is a single point on those. RPBE has no dispersion term, so can put a state that dispersion binds, as it does a large adsorbed molecule, far too high. This sort missed our check against the temperatures at which chlorosilanes and TiCl₄ begin to etch fluoride powders, which tests only an order. Over 17 cases, the energy of an atom's whole removal from one flat face in r²SCAN+rVV10 put 28 of 38 like pairs (74%) in the measured order, where the mark was 75% and chance gives 50%. Those cases rest on seven slabs, and no other ligand or sort of surface was tested. With two or more ligands on the atom, one search alone can miss a far lower form. "], "members": [{"member": "1", "note": "[surface] + SiBr₄ → [vacancy] + HfF₃Br + SiFBr₃. It starts from a rebuilt surface, 0.24 eV below the prepared one in r²SCAN+rVV10, in which the Hf atom has moved 2.1 Å and has 6 F and 1 O as neighbours. Its own record lists a doubt.", "r²SCAN+rVV10": 2.82, "HSE06-D3(BJ)": 2.35, "rev-vdW-DF2": 1.99, "RPBE": -0.02, "ωB97M-V": 2.93}, {"member": "2", "note": "[surface] + 2 SiBr₄ → [vacancy] + HfF₂Br₂ + 2 SiFBr₃. It starts from a rebuilt surface, 0.24 eV below the prepared one in r²SCAN+rVV10, in which the Hf atom has moved 2.1 Å and has 6 F and 1 O as neighbours. Its own record lists a doubt.", "r²SCAN+rVV10": 2.45, "HSE06-D3(BJ)": 2.05, "rev-vdW-DF2": 1.73, "ωB97M-V": 2.58}, {"member": "3", "note": "[surface] + 3 SiBr₄ → [vacancy] + HfFBr₃ + 3 SiFBr₃. It starts from a rebuilt surface, 0.24 eV below the prepared one in r²SCAN+rVV10, in which the Hf atom has moved 2.1 Å and has 6 F and 1 O as neighbours. Its own record lists a doubt.", "r²SCAN+rVV10": 2.1, "HSE06-D3(BJ)": 1.75, "rev-vdW-DF2": 1.47, "ωB97M-V": 2.25}, {"member": "4", "note": "[surface] + 4 SiBr₄ → [vacancy] + HfBr₄ + 4 SiFBr₃. It starts from a rebuilt surface, 0.24 eV below the prepared one in r²SCAN+rVV10, in which the Hf atom has moved 2.1 Å and has 6 F and 1 O as neighbours. Its own record lists a doubt.", "r²SCAN+rVV10": 1.75, "HSE06-D3(BJ)": 1.44, "rev-vdW-DF2": 1.2, "ωB97M-V": 1.91}]}]}